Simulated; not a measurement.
{"formula": "Cs2PdSe8", "space_group": "I4_1/acd", "property": "the band gap as a Kohn–Sham gap plus an explicit derivative discontinuity", "method": {"name": "the GLLB-SC potential, starting from the crystal as relaxed in r²SCAN+rVV10", "program": "GPAW 26.7.0", "run_in": "GLLB-SC", "in_general": "Kuisma and colleagues' potential (2010) models exact exchange, and jumps when an electron is added. It runs self-consistently on the ground state's structure, in any antiferromagnetic order, without spin–orbit coupling. Against measured gaps (Tran and Blaha's list, 2017), at measured cells, ours err by 0.35 eV without bias for 29 common s–p semiconductors. They average 0.8 eV too high for 19 wide-gap insulators, and 0.9 too low for four copper(I) compounds. GPAW gives the levels and the discontinuity, and our own scripts find the band edges. Any check in JDFTx uses pseudopotentials from an atomic solver of our own, since it can't read GPAW's files."}, "values": {"band_gap_in_GLLB-SC_in_eV": 2.17, "excess_of_the_least_direct_gap_over_the_band_gap_in_GLLB-SC_in_eV": 0}, "structure": {"origin_choice": 2, "cell": {"a": 15.015, "c": 12.819}, "sites": [["Cs", "16f", 0.1164, 0.3664, 0.125], ["Pd", "8a", 0, 0.25, 0.375], ["Se", "32g", 0.0295, 0.0902, 0.8856], ["Se", "32g", 0.0953, 0.0031, 0.343]], "relaxed_in": "r²SCAN+rVV10", "starting_structure": "a calculated one from the Materials Project"}, "notes_on_the_results": {"notes": ["Band gap in GLLB-SC, by GPAW, on the structure that r²SCAN+rVV10 gave: 2.17 eV, direct, at a point near k = (1, 0, 0.07). Here k is in the reciprocal axes of the conventional cell.", "The Kohn–Sham levels lie 1.51 eV apart, and the derivative discontinuity raises the empty ones by 0.66 eV.", "Band gap in r²SCAN+rVV10 itself, by our DFT code in the ground state: 1.37 eV, direct, at a point near k = (1, 0, 0.07)."]}, "run_times": {"this_calculation": ["GPAW, GLLB-SC ground state and band-edge search (44 atoms, 2×2×2 k-mesh): 2.5 h on 16 vCPUs (AMD EPYC)."]}}